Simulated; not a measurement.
{"formula": "Sr2HfO4", "space_group": "I4/mmm", "property": "spin–orbit splittings at the band edges", "method": {"name": "r²SCAN with spin–orbit coupling", "program": "dft", "known_error": "In our tests on 11 semiconductors with no atom heavier than tellurium, r²SCAN's split-off energies were typically 5% under the measured ones (in Carrier and Wei, arXiv:cond-mat/0403409), while its gaps are usually too narrow, and its spin splittings have had only one test against measurement (Sakano et al., arXiv:1205.3005)."}, "notes": ["The bands, and so the gap, were made self-consistent with spin–orbit coupling, with no atom moved.", "The crystal has an inversion, which with time reversal keeps every level twofold, so no band's spins are split.", "Coordinates of k are in the reciprocal axes of the conventional cell.", "The remaining notes are on the crystal's structure and ground state.", "The gap in r²SCAN is typically 20 to 30% too narrow, by our tests."], "caution": "The crystal's structure or ground state is in some doubt; see the notes after the results.", "values": {"r²SCAN_gap_without_the_coupling_eV": 4.28, "r²SCAN_gap_with_the_coupling_eV": 4.27, "valence_top_at": "zone-boundary point k = (0.5, 0.5, 0)", "conduction_bottom_at": "Γ", "valence_spin_splitting_meV": 0, "valence_spin_splitting_coefficient_α_eV_Å": 0, "conduction_spin_splitting_meV": 0, "conduction_spin_splitting_coefficient_α_eV_Å": 0}, "structure": {"cell": {"a": 4.09, "c": 12.745}, "sites": [["Sr", "4e", 0, 0, 0.3526], ["Hf", "2a", 0, 0, 0], ["O", "4c", 0, 0.5, 0], ["O", "4e", 0, 0, 0.1643]], "relaxed_in": "r²SCAN", "starting_structure": "a calculated one from the Materials Project"}, "ground_state": {"method": "r²SCAN", "program": "dft", "energy_above_hull_meV_per_atom": 25, "magnetic_order": "none"}, "notes_on_the_results": {"notes": ["Without the coupling, neither edge is a threefold level that lies clear of the other bands, so no split-off energy is given.", "The remaining notes are on the crystal's structure and ground state.", "Another structure of this formula, one from the Materials Project in space group P4_2/ncm, lies 13 meV per atom below the crystal."]}, "run_times": {"this_property": ["r²SCAN+SOC single point with band energies (7 atoms, 100 k-points, with a search for the band edges over many further k-points): 12 s on 16 vCPUs (AMD EPYC)."]}}